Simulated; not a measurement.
{"formula": "C30H40S2", "space_group": "P-1", "property": "Bader charges", "method": {"name": "r²SCAN+rVV10, with Bader's analysis of the density", "program": "our DFT code", "known_error": "In our tests on over 100 crystals, our DFT code's and VASP's mean charges of an element differed by 0.01 e in the median, and by about 0.3 e at most, in perchlorates, where our DFT code's match a calculation with all the electrons."}, "notes": ["Sites are numbered by element in the order of the structure's list, and are given only where an element's atoms differ by 0.05 e or more.", "A Bader charge is not an oxidation state: in a salt it's usually smaller, and in an alloy it also counts how the atoms share the space.", "Our own script averages the atoms' charges, and gives any maximum of the density on a bond between two like atoms of a non-metal or metalloid to those atoms.", "The remaining notes are on the crystal's structure and ground state.", "In a crystal of molecules, the gap in r²SCAN+rVV10 was typically 35 to 45% narrower than by G₀W₀ in our tests."], "values": {"mean_charges_e": {"C": -0.02, "H": 0.0, "S": 0.21}, "charges_of_unlike_sites_e": {"C1": -0.02, "C2": 0.01, "C3": 0.02, "C4": -0.23, "C5": -0.23, "C6": 0.03, "C7": 0.03, "C8": -0.02, "C9": 0.03, "C10": -0.03, "C11": -0.02, "C12": 0.04, "C13": 0.03, "C14": 0.03, "C15": 0.03, "H1": 0.0, "H2": -0.01, "H3": -0.01, "H4": 0.0, "H5": 0.07, "H6": 0.0, "H7": -0.01, "H8": -0.01, "H9": 0.03, "H10": 0.0, "H11": 0.0, "H12": 0.0, "H13": 0.05, "H14": 0.0, "H15": 0.0, "H16": 0.05, "H17": 0.01, "H18": -0.02, "H19": -0.02, "H20": -0.02}, "mean_basin_volumes_Å3": {"C": 9.3, "H": 6.8, "S": 23.7}}, "structure": {"cell": {"a": 5.073, "b": 10.769, "c": 11.795, "alpha": 107.78, "beta": 98.92, "gamma": 89.99}, "sites": [["C", "2i", 0.0191, 0.3723, 0.1781], ["C", "2i", 0.0329, 0.7661, 0.8659], ["C", "2i", 0.0885, 0.0377, 0.9806], ["C", "2i", 0.1089, 0.1736, 0.0405], ["C", "2i", 0.1932, 0.4159, 0.1196], ["C", "2i", 0.1916, 0.6584, 0.2324], ["C", "2i", 0.2054, 0.9045, 0.3342], ["C", "2i", 0.2069, 0.8444, 0.83], ["C", "2i", 0.2328, 0.1487, 0.4394], ["C", "2i", 0.2333, 0.9763, 0.8864], ["C", "2i", 0.2584, 0.3905, 0.5503], ["C", "2i", 0.2954, 0.5508, 0.1349], ["C", "2i", 0.3091, 0.7919, 0.2415], ["C", "2i", 0.3329, 0.0365, 0.345], ["C", "2i", 0.3623, 0.2815, 0.4539], ["H", "2i", -0.0266, 0.6574, 0.2115], ["H", "2i", -0.0121, 0.9062, 0.3097], ["H", "2i", 0.0154, 0.1517, 0.4154], ["H", "2i", 0.0439, 0.3989, 0.5254], ["H", "2i", 0.0715, 0.5636, 0.7498], ["H", "2i", 0.2393, 0.64, 0.3195], ["H", "2i", 0.2401, 0.8882, 0.4226], ["H", "2i", 0.2667, 0.1298, 0.5266], ["H", "2i", 0.2447, 0.5713, 0.0486], ["H", "2i", 0.2888, 0.37, 0.6365], ["H", "2i", 0.2655, 0.8069, 0.1527], ["H", "2i", 0.2926, 0.0539, 0.2571], ["H", "2i", 0.322, 0.799, 0.7592], ["H", "2i", 0.3253, 0.3016, 0.3673], ["H", "2i", 0.3577, 0.4854, 0.5646], ["H", "2i", 0.3697, 0.036, 0.86], ["H", "2i", 0.5149, 0.555, 0.1535], ["H", "2i", 0.4201, 0.7218, 0.523], ["H", "2i", 0.5279, 0.7929, 0.2633], ["H", "2i", 0.4489, 0.9658, 0.6326], ["S", "2i", 0.3005, 0.2875, 0.0091]], "relaxed_in": "r²SCAN+rVV10", "starting_structure": "a measured one from the Crystallography Open Database"}, "ground_state": {"method": "r²SCAN+rVV10", "program": "our DFT code", "energy_above_hull_meV_per_atom": 72, "magnetic_order": "none"}, "notes_on_the_results": {"notes": ["The remaining notes are on the crystal's structure and ground state.", "Its volume ends 9% smaller than in the measured structure from which it began. The calculation leaves out thermal and zero-point expansion."]}, "run_times": {"this_property": ["Our DFT code, r²SCAN+rVV10 single point with Bader charges (72 atoms, 72 k-points): 25 s on 16 vCPUs (AMD EPYC)."]}}